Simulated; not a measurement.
{"formula": "BaSr5S6", "space_group": "C2/m", "property": "orbital make-up of the electronic states", "method": {"name": "r²SCAN+rVV10, with Löwdin's projections of the states", "program": "our DFT code", "known_error": "In our tests on 61 crystals, our DFT code and VASP agreed within 0.05 eV on a centre and 1 point on a share nine times in ten, but another choice of orbitals often changes a share by 10 to 60% of itself, and typically moves a centre by 0.1 eV, or by 0.3 for an early metal's d and 0.7 for a metal's p."}, "notes": ["Our DFT code projects the states on free atoms' orbitals, made orthogonal by Löwdin's method, and our own script averages over energy, so counts and shares are approximate.", "A shell's centre is the mean energy of the middle 80% of its filled states, over all its element's atoms, and its marks are the means around their 10% and 90% points. Its count includes its share of the bonds, so a formally empty shell has one too.", "Energies are from the valence-band top, and states are counted down to −17 eV. A shell may have gaps between its marks, so its centre is a mean and needn't be a level. Weight in a distant band can pull a mark far out, and the centre too.", "The shares of the highest filled and the lowest empty state are means over any states that are degenerate with them. Those within 0.3 eV can differ, since a flatter band nearby can outweigh that state.", "The rest of the states lies in shells that aren't named, such as most elements' outer s, or in no orbital, as between the atoms. Most metals' empty p shells aren't projected on, so their neighbours' counts and shares take in part of that weight.", "The empty d shells of Ba and Sr are projected on for the shares, and not for the counts.", "The d shells of Ba and Sr are wide enough to take in part of the neighbours' states, so their weight in the filled states can be too high.", "These states are calculated without spin–orbit coupling, which would split Ba 5p.", "The remaining notes are on the crystal's structure and ground state.", "The gap in r²SCAN+rVV10 is typically 20 to 30% too narrow, by our tests."], "structure": {"cell": {"a": 7.451, "b": 12.905, "c": 7.448, "beta": 109.5}, "sites": [["Ba", "2a", 0, 0, 0], ["Sr", "2d", 0, 0.5, 0.5], ["Sr", "4g", 0, 0.3331, 0], ["Sr", "4h", 0, 0.1661, 0.5], ["S", "4i", 0.2568, 0, 0.7447], ["S", "8j", 0.2441, 0.329, 0.7456]], "relaxed_in": "r²SCAN+rVV10", "starting_structure": "a calculated one from the Alexandria database"}, "values": {"filled_shells": {"Ba 5p": {"electrons_per_atom": 6.0, "centre_eV": -11.38, "lower_mark_eV": -11.8, "upper_mark_eV": -10.1}, "S 3p": {"electrons_per_atom": 5.5, "centre_eV": -1.02, "lower_mark_eV": -1.9, "upper_mark_eV": -0.4}}, "shares_within_0.3_eV_of_the_valence_band_top_percent": {"S 3p": 92, "Sr 4d": 5, "Ba 5d": 1, "the rest": 2}, "shares_within_0.3_eV_of_the_conduction_band_bottom_percent": {"Sr 4d": 73, "Ba 5d": 22, "S 3p": 2, "the rest": 3}, "shares_of_the_highest_filled_state_percent": {"S 3p": 98, "the rest": 2}, "shares_of_the_lowest_empty_state_percent": {"Sr 4d": 76, "Ba 5d": 22, "the rest": 2}}, "ground_state": {"method": "r²SCAN+rVV10", "program": "our DFT code", "energy_above_hull_meV_per_atom": 11, "magnetic_order": "none"}, "notes_on_the_results": {"notes": ["The highest energy at which Ba 5p holds most of the states is −11.69 eV, and the next band begins 0.55 eV above that."]}, "run_times": {"this_property": ["Our DFT code, r²SCAN+rVV10 single point with density of states, 2 runs (12 atoms, 4×4×4 k-mesh, 648-point k-mesh for the density of states): 30 to 33 s each on 16 vCPUs (AMD EPYC).", "Of these, the runs added for the analysis of the shells (methods run: r²SCAN+rVV10) used 8.8 vCPU-minutes.", "Of these, the runs added for the analysis of the band edges (methods run: r²SCAN+rVV10) used 8.0 vCPU-minutes.", "A calculation may also rest on runs that weren't added for it."]}}